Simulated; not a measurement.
{"formula": "C12H21ClO3Sn2", "space_group": "P-1", "property": "orbital make-up of the electronic states", "method": {"name": "r²SCAN+rVV10, with Löwdin's projections of the states", "program": "our DFT code", "known_error": "In our tests on 61 crystals, our DFT code and VASP agreed within 0.05 eV on a centre and 1 point on a share nine times in ten, but another choice of orbitals often changes a share by 10 to 60% of itself, and typically moves a centre by 0.1 eV, or by 0.3 for an early metal's d and 0.7 for a metal's p."}, "notes": ["Our DFT code projects the states on free atoms' orbitals, made orthogonal by Löwdin's method, and our own script averages over energy, so counts and shares are approximate.", "A shell's centre is the mean energy of the middle 80% of its filled states, over all its element's atoms, and its marks are the means around their 10% and 90% points. Its count includes its share of the bonds, so a formally empty shell has one too.", "Energies are from the valence-band top, and states are counted down to −12 eV, or −17 for Sn 5s. A shell may have gaps between its marks, so its centre is a mean and needn't be a level. Weight in a distant band can pull a mark far out, and the centre too.", "The shares of the highest filled and the lowest empty state are means over any states that are degenerate with them. Those within 0.3 eV can differ, since a flatter band nearby can outweigh that state.", "The rest of the states lies in shells that aren't named, such as most elements' outer s, or in no orbital, as between the atoms.", "These states are calculated without spin–orbit coupling, which would split Sn 5p.", "The remaining notes are on the crystal's structure and ground state.", "In a crystal of molecules, the gap in r²SCAN+rVV10 was typically 35 to 45% narrower than by G₀W₀ in our tests."], "caution": "Some of these results are doubtful; see the notes after them.", "values": {"filled_shells": {"Sn 5s": {"electrons_per_atom": 1.0, "centre_eV": -6.07, "lower_mark_eV": -11.0, "upper_mark_eV": -3.0}, "Sn 5p": {"electrons_per_atom": 1.3, "centre_eV": -3.38, "lower_mark_eV": -10.2, "upper_mark_eV": -1.3}, "H 1s": {"electrons_per_atom": 0.7, "centre_eV": -5.28, "lower_mark_eV": -11.3, "upper_mark_eV": -2.4}, "C 2p": {"electrons_per_atom": 3.0, "centre_eV": -3.84, "lower_mark_eV": -7.3, "upper_mark_eV": -1.1}, "O 2p": {"electrons_per_atom": 4.8, "centre_eV": -3.02, "lower_mark_eV": -6.8, "upper_mark_eV": -0.7}, "Cl 3p": {"electrons_per_atom": 5.5, "centre_eV": -1.34, "lower_mark_eV": -3.3, "upper_mark_eV": -0.7}}, "shares_within_0.3_eV_of_the_valence_band_top_percent": {"C 2p": 86, "O 2p": 7, "H 1s": 3, "Cl 3p": 1, "the rest": 3}, "shares_within_0.3_eV_of_the_conduction_band_bottom_percent": {"Sn 5s": 22, "H 1s": 21, "C 2p": 17, "Sn 5p": 2, "Cl 3p": 2, "O 2p": 1, "the rest": 34}, "shares_of_the_highest_filled_state_percent": {"C 2p": 84, "O 2p": 10, "H 1s": 3, "Cl 3p": 1, "the rest": 2}, "shares_of_the_lowest_empty_state_percent": {"H 1s": 25, "Sn 5s": 23, "C 2p": 14, "Cl 3p": 1, "Sn 5p": 1, "O 2p": 1, "the rest": 36}}, "structure": {"cell": {"a": 8.951, "b": 9.415, "c": 10.163, "alpha": 111.01, "beta": 96.64, "gamma": 94.8}, "sites": [["Sn", "2i", 0.0386, 0.1965, 0.2215], ["Sn", "2i", 0.1603, 0.476, 0.5819], ["H", "2i", -0.0166, 0.3011, 0.6678], ["H", "2i", 0.0292, 0.9245, 0.2471], ["H", "2i", 0.0714, 0.9528, 0.6257], ["H", "2i", 0.0972, 0.4434, 0.8225], ["H", "2i", 0.1105, 0.2808, 0.009], ["H", "2i", 0.1592, 0.0472, 0.8085], ["H", "2i", 0.1734, 0.2763, 0.7173], ["H", "2i", 0.1467, 0.6552, 0.1515], ["H", "2i", 0.2144, 0.4111, 0.1765], ["H", "2i", 0.2736, 0.2276, 0.0896], ["H", "2i", 0.2849, 0.8789, 0.3894], ["H", "2i", 0.323, 0.7432, 0.6217], ["H", "2i", 0.3572, 0.5994, 0.461], ["H", "2i", 0.3513, 0.5622, 0.981], ["H", "2i", 0.4075, 0.0401, 0.2035], ["H", "2i", 0.3745, 0.2873, 0.8794], ["H", "2i", 0.4503, 0.6098, 0.6285], ["H", "2i", 0.4581, 0.7922, 0.9414], ["H", "2i", 0.4166, 0.012, 0.8494], ["H", "2i", 0.4238, 0.078, 0.6309], ["H", "2i", 0.4634, 0.3789, 0.7753], ["C", "2i", 0.053, 0.9945, 0.7366], ["C", "2i", 0.0978, 0.3601, 0.7156], ["C", "2i", 0.177, 0.2908, 0.1095], ["C", "2i", 0.2357, 0.8401, 0.9695], ["C", "2i", 0.2654, 0.7029, 0.1774], ["C", "2i", 0.3351, 0.8161, 0.2973], ["C", "2i", 0.3455, 0.6253, 0.5725], ["C", "2i", 0.3756, 0.6709, 0.0717], ["C", "2i", 0.3901, 0.8159, 0.0278], ["C", "2i", 0.4724, 0.9444, 0.1663], ["C", "2i", 0.4933, 0.8605, 0.2737], ["C", "2i", 0.4734, 0.2959, 0.8274], ["O", "2i", 0.014, 0.3845, 0.3939], ["O", "2i", 0.1668, 0.9466, 0.0333], ["O", "2i", 0.1758, 0.738, 0.8462], ["Cl", "2i", 0.2826, 0.2267, 0.4255]], "relaxed_in": "r²SCAN+rVV10", "starting_structure": "a measured one from the Crystallography Open Database"}, "ground_state": {"method": "r²SCAN+rVV10", "program": "our DFT code", "energy_above_hull_meV_per_atom": 150, "magnetic_order": "none"}, "notes_on_the_results": {"notes": ["What a shell has below the lowest energy that is counted, as in the 2s bands of N, O and F, is left out, so its count can be short. That limit may run through a band here, so the marks and centres of Sn 5p and H 1s may depend on it.", "The remaining notes are on the crystal's structure and ground state.", "Its volume ends 7% smaller than in the measured structure from which it began. The calculation leaves out thermal and zero-point expansion."]}, "run_times": {"this_property": ["Our DFT code, r²SCAN+rVV10 single point with density of states (78 atoms, 3×3×3 k-mesh, 294-point k-mesh for the density of states): 6.5 min on 16 vCPUs (Intel Xeon)."]}}